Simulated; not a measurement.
{"formula": "LiNiPt2", "space_group": "Cmmm", "property": "altermagnetism and spin splitting", "method": {"name": "r²SCAN", "program": "dft", "known_error": "Its classing of a given order agreed with a second analysis for all 137 antiferromagnets in our tests, so it is as sure as the calculated order and structure."}, "notes": ["The values leave out spin–orbit coupling.", "The remaining notes are on the crystal's structure and ground state.", "r²SCAN can give a metal moments that are too large, or that the real one lacks, and can choose the wrong order."], "values": {"is_altermagnet": false, "largest_spin_moment_within_a_sphere_μB": 0.79}, "structure": {"cell": {"a": 5.46, "b": 7.023, "c": 2.706}, "sites": [["Li", "2a", 0, 0, 0], ["Ni", "2b", 0.5, 0, 0], ["Pt", "4f", 0.25, 0.25, 0.5]], "relaxed_in": "r²SCAN", "starting_structure": "a calculated one from the Alexandria database"}, "ground_state": {"method": "r²SCAN", "program": "dft", "energy_above_hull_meV_per_atom": 22, "magnetic_order": "antiferromagnetic"}, "notes_on_the_results": {"notes": ["In the calculated order, spins are opposed in all of the Ni–Ni pairs at 2.71 Å. The real crystal's pattern can be another.", "It isn't an altermagnet, since a translation takes one spin's atoms to the other's, which makes the two spins' bands the same at every k-point. None of the orders that were searched is one."]}}